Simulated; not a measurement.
{"formula": "Sr2Ag3Ga5", "space_group": "Ibam", "property": "relaxed structure and formation energy", "method": {"name": "r²SCAN", "program": "dft", "known_error": "On alloys and other crystals with few anions or none in our tests, it missed measured formation enthalpies by 0.05 eV per atom and volumes by 1.5% on average. Its competing phases and elements may have used any of our builds. Put on one zero, their energies agreed within 0.13 meV per atom in nine of ten, but about one magnetic run in fifty ended in another state."}, "notes": ["A learned potential took the relaxation's first steps, and DFT finished it. No distortion of lower symmetry was looked for, except any that an order of spins or orbitals brings, so the crystal may be unstable against one.", "The hull is built from a list of measured and predicted phases of these elements, in the same method. Most of those were relaxed by a learned potential and then loosely by DFT, which in a few left the potential's cell as it was.", "In our tests the cohesive energies of 22 transition metals missed by 0.4 eV per atom on average, and a compound carries its elements' errors in proportion.", "The states at the Fermi level are averaged over about 0.1 eV.", "A label such as Ag1 counts that element's sites, in the structure's order.", "The formation energy is relative to fcc Sr (ferromagnetic in r²SCAN, unlike the real metal; the moments lower that metal by about 8 meV per Sr atom), fcc Ag and α-Ga.", "Our list of phases has no other structure of this formula, so none was compared."], "values": {"formation_energy_eV_per_atom": -0.367, "energy_above_hull_meV_per_atom": 27, "cohesive_energy_eV_per_atom": 3.01, "band_gap_eV": 0.0, "states_at_fermi_level_per_eV_per_atom": 0.38, "unenhanced_sommerfeld_coefficient_mJ_per_K2_per_mol_of_atoms": 0.89, "density_g_per_cm3": 6.53, "volume_Å3_per_atom": 21.54, "magnetic_order": "none", "dimensions_of_bonding": 3, "is_polar": false, "nearest_neighbours_Å": {"Ga–Ga": 2.6, "Ag–Ga": 2.61, "Sr–Ga": 3.35}, "neighbours": {"Sr": "10 Ga at 3.35 to 3.54 Å and 6 Ag at 3.38 to 3.57 Å", "Ag1": "6 Ga (4 at 2.67 and 2 at 3.02 Å), 2 Ag at 3.12 Å and 4 Sr at 3.57 Å [distorted cuboctahedron]", "Ag2": "5 Ga (1 at 2.61, 2 at 2.64 and 2 at 2.66 Å) and 4 Sr (2 at 3.38, 1 at 3.40 and 1 at 3.45 Å)", "Ga1": "4 Ag at 2.64 Å, 4 Ga (2 at 3.12 and 2 at 3.27 Å) and 4 Sr at 3.49 Å", "Ga2": "5 Ga (2 at 2.60, 2 at 3.12 and 1 at 3.27 Å), 3 Ag (2 at 2.66 and 1 at 3.02 Å) and 4 Sr (2 at 3.51 and 2 at 3.54 Å) [distorted cuboctahedron]", "Ga3": "2 Ga at 2.60 Å, 3 Ag (1 at 2.61 and 2 at 2.67 Å) and 4 Sr (1 at 3.35, 2 at 3.38 and 1 at 3.41 Å)"}, "lowest_mixture_of_other_formulas": [{"formula": "SrAgGa3", "space_group": "I-4m2", "share_of_atoms": 0.5, "formation_energy_eV_per_atom": -0.428, "structure_is_by_analogy": true}, {"formula": "SrGa2", "space_group": "P6/mmm", "share_of_atoms": 0.3, "formation_energy_eV_per_atom": -0.602, "structure_is_from": "the Materials Project"}, {"formula": "Ag", "share_of_atoms": 0.2}], "energy_above_that_mixture_meV_per_atom": 27}, "structure": {"cell": {"a": 10.973, "b": 12.568, "c": 6.247}, "sites": [["Sr", "8j", 0.2452, 0.3747, 0], ["Ag", "4a", 0, 0, 0.25], ["Ag", "8j", 0.1264, 0.6287, 0], ["Ga", "4b", 0.5, 0, 0.25], ["Ga", "8g", 0, 0.2399, 0.25], ["Ga", "8j", 0.1362, 0.1253, 0]], "relaxed_in": "r²SCAN", "before_relaxation": {"source": "a calculated one from the Alexandria database", "space_group": "Ibam", "cell": {"a": 11.149, "b": 12.634, "c": 6.32}, "sites": [["Sr", "8j", 0.2459, 0.3748, 0], ["Ag", "4a", 0, 0, 0.25], ["Ag", "8j", 0.1293, 0.6281, 0], ["Ga", "4b", 0.5, 0, 0.25], ["Ga", "8g", 0, 0.2421, 0.25], ["Ga", "8j", 0.1356, 0.1248, 0]]}}, "notes_on_the_results": {"notes": ["The relaxed crystal is itself among the listed phases, one from Alexandria.", "No lower state came from starting with parallel spins."]}, "run_times": {"relaxation_and_ground_state": ["The learned potential PET-MAD, first guess at the structure, which DFT may not use (20 atoms): 11 s on 4 vCPUs (Intel Xeon).", "r²SCAN single point, 3 runs (20 atoms): from 21 s (24 k-points, spin-polarised) to 32 s (96 k-points, spin-polarised, light settings) on 4 vCPUs, summing to 81 s.", "r²SCAN single point, 2 runs (20 atoms): 11 s (96 k-points, spin-polarised, light settings) and 34 s (256 k-points) on 16 vCPUs (AMD EPYC).", "r²SCAN relaxation, 2 runs (20 atoms, 5 steps): 55 s (96 k-points) and 3.6 min (256 k-points) on 4 vCPUs (Intel Xeon).", "r²SCAN single point with band energies (20 atoms, 144 k-points, bands at 117 k-points): 4 s on one H100 GPU.", "Together these used 36 vCPU-minutes and 4 s of an H100."]}}